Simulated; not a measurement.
{"material": "amorphous Mg₀.₉Al₀.₁O₁.₀₅ on 4H-SiC", "family": "amorphous insulators on GaN and silicon carbide", "design": {"channel": "4H-SiC", "host": "Mg", "guest": "Al", "share": 0.1, "nitrogen": 0}, "what": "one cell of amorphous Mg₀.₉Al₀.₁O₁.₀₅", "formula": "Al6Mg58O67", "method": "Quenched from the melt with the learned potential PET-MAD, which also gave the vibrations, and relaxed with its cell in r²SCAN (our DFT code). The gap with vibrations is from one snapshot, so its difference from the gap at rest is noisy. A gap is at Γ. It passes over one filled level for every 20 anions, and up to as many empty ones that are spread over fewer than ten atoms. The optical permittivity is from r²SCAN in VASP.", "check_against_measurements": {"summary": "Barriers for holes were compared with 18 photoemission values from three groups, mostly of simple oxides on GaN. A change of insulator within one group's values was 0.63 eV off, against 1.03 eV for predicting no change, but among the metal oxides alone it was hardly better than predicting no change. Barriers for electrons failed the same check (1.6 eV off, no better than no change), and oxynitrides, the interface's own dipole and the other properties are unchecked.", "properties": {"barrier for holes": {"bar": "missed, with an error in a change of 0.63 eV, where 0.5 was allowed and predicting no change gives 1.03", "least_change_taken_as_resolved": "0.65 eV"}}, "failed": {"barrier for electrons": "an error in a change of 1.63 eV, against a bar of 0.50 and 1.60 for predicting no change"}}, "known_limit": "Against 12 measured cases on GaN and SiC, ten of this method's conduction edges were within about 0.8 eV, as often high as low. MgO's was about 3 eV too low, and that of an oxide of Al and Ti 1.5 eV too high. So a change in the barrier for electrons between insulators was no better than predicting none.", "caveats": ["By our own rule, a cell is partly crystallised if its cations' strongest Bragg peak is over half a perfect crystal's. Glassy ones have 0.15 to 0.4 of it, and some lie between.", "The hybrid's gaps of these glasses can miss those of real films by about 2 eV either way. Silica's is 9.9 eV against a measured 8.9 (Afanas'ev and Stesmans, 2000), and MgO's barriers on GaN are 2.3 eV for holes and 0.1 for electrons, against a measured 1.2 and 2.8 (Supardan and colleagues, 2019)."], "quench_ps": 14.1, "partly_crystallised": false, "density_g_cm3": 2.756, "optical_permittivity_zz": 2.784, "gap_ev": {"r2scan": 3.144, "hse06": 4.137, "dielectric_dependent_pbe0": 5.893, "dielectric_dependent_pbe0_with_vibrations": 5.589}, "cations": {"Al": {"anions_around": 4.0, "median_bond_angstrom": 1.757}, "Mg": {"anions_around": 4.31, "median_bond_angstrom": 2.012}}, "largest_force_left_ev_angstrom": 0.031, "structure_from_learned_potential": {"lattice_angstrom": [[11.664, 0.0, 0.0], [0.0, 11.664, 0.0], [0.0, 0.0, 11.664]], "sites_fractional": [["Mg", 0.2743, 0.0228, 0.0728], ["Mg", 0.8909, 0.9916, 0.4962], ["Mg", 0.1761, 0.8464, 0.2402], ["Mg", 0.7029, 0.1576, 0.8945], ["O", 0.3387, 0.4277, 0.2915], ["O", 0.0625, 0.5894, 0.9407], ["O", 0.9649, 0.6864, 0.4637], ["O", 0.2595, 0.9421, 0.7082], ["Mg", 0.4845, 0.0039, 0.7656], ["O", 0.5615, 0.4605, 0.4066], ["Mg", 0.6371, 0.3095, 0.7182], ["O", 0.5985, 0.8795, 0.7462], ["O", 0.3696, 0.5573, 0.558], ["Mg", 0.9978, 0.989, 0.9665], ["O", 0.0595, 0.0766, 0.7757], ["O", 0.2186, 0.09, 0.5301], ["Mg", 0.3134, 0.2126, 0.59], ["Mg", 0.4239, 0.9521, 0.2424], ["Mg", 0.0279, 0.8407, 0.3923], ["O", 0.9731, 0.5007, 0.6275], ["O", 0.5479, 0.1408, 0.8318], ["O", 0.6531, 0.6115, 0.2401], ["Mg", 0.5326, 0.1835, 0.5237], ["O", 0.0368, 0.7572, 0.231], ["Mg", 0.5605, 0.8775, 0.5799], ["Mg", 0.6682, 0.5014, 0.8698], ["O", 0.7707, 0.5537, 0.4579], ["O", 0.7155, 0.6708, 0.8582], ["Mg", 0.0957, 0.2394, 0.7354], ["Mg", 0.9951, 0.757, 0.6233], ["Al", 0.3352, 0.7817, 0.42], ["Mg", 0.642, 0.4773, 0.5579], ["O", 0.824, 0.0181, 0.8818], ["Mg", 0.8968, 0.1109, 0.7633], ["Mg", 0.8304, 0.7511, 0.9598], ["O", 0.7344, 0.4673, 0.709], ["Mg", 0.4083, 0.5385, 0.397], ["Mg", 0.8875, 0.832, 0.1813], ["O", 0.2618, 0.2169, 0.7709], ["Mg", 0.0304, 0.4293, 0.9834], ["O", 0.868, 0.1355, 0.4151], ["O", 0.574, 0.8783, 0.2297], ["Mg", 0.3375, 0.9711, 0.5568], ["Mg", 0.5314, 0.6125, 0.0989], ["Mg", 0.4867, 0.3332, 0.3242], ["O", 0.9895, 0.8227, 0.9243], ["O", 0.7578, 0.3794, 0.2753], ["Mg", 0.0231, 0.6362, 0.1082], ["O", 0.6461, 0.8315, 0.4487], ["Mg", 0.8193, 0.1928, 0.5757], ["O", 0.2121, 0.3447, 0.5454], ["O", 0.9727, 0.2404, 0.2046], ["O", 0.5147, 0.3013, 0.1667], ["Mg", 0.8866, 0.3769, 0.7285], ["O", 0.8518, 0.8872, 0.3585], ["Mg", 0.2424, 0.3312, 0.9048], ["Mg", 0.3561, 0.2441, 0.1484], ["Mg", 0.3313, 0.5883, 0.8933], ["Mg", 0.2716, 0.7812, 0.741], ["Mg", 0.4375, 0.2663, 0.8115], ["O", 0.0224, 0.9036, 0.5492], ["Mg", 0.9984, 0.4072, 0.2376], ["O", 0.1112, 0.7009, 0.733], ["O", 0.0338, 0.3703, 0.8268], ["O", 0.1933, 0.7478, 0.3922], ["Mg", 0.581, 0.7401, 0.3249], ["O", 0.4123, 0.087, 0.1442], ["O", 0.3024, 0.8764, 0.1425], ["O", 0.9246, 0.9952, 0.1248], ["Mg", 0.7741, 0.5446, 0.117], ["Mg", 0.5947, 0.1517, 0.1626], ["O", 0.5562, 0.3808, 0.8522], ["O", 0.4259, 0.6931, 0.3421], ["Mg", 0.0884, 0.625, 0.3402], ["O", 0.7504, 0.8545, 0.0665], ["Al", 0.0944, 0.7255, 0.8847], ["O", 0.6013, 0.0186, 0.0378], ["Mg", 0.5096, 0.3877, 0.0182], ["O", 0.6788, 0.2776, 0.5363], ["O", 0.7342, 0.1891, 0.0591], ["O", 0.4185, 0.6856, 0.7762], ["O", 0.4033, 0.2295, 0.4283], ["O", 0.2226, 0.2013, 0.2522], ["O", 0.5946, 0.6359, 0.6156], ["O", 0.3889, 0.5321, 0.0437], ["Mg", 0.0495, 0.3647, 0.5315], ["O", 0.6382, 0.5045, 0.0322], ["Mg", 0.2228, 0.0578, 0.8398], ["O", 0.8669, 0.6758, 0.1011], ["Mg", 0.327, 0.4271, 0.6463], ["Mg", 0.8277, 0.2974, 0.1343], ["Mg", 0.1182, 0.0039, 0.6336], ["O", 0.3961, 0.7935, 0.5656], ["O", 0.8145, 0.0363, 0.6351], ["Al", 0.6888, 0.4988, 0.3349], ["O", 0.0035, 0.4605, 0.3996], ["O", 0.9052, 0.4381, 0.0911], ["O", 0.2597, 0.4697, 0.7977], ["O", 0.9665, 0.2566, 0.6265], ["O", 0.1126, 0.5322, 0.2033], ["Mg", 0.2624, 0.3092, 0.3807], ["Mg", 0.2219, 0.0687, 0.3646], ["Al", 0.6059, 0.8754, 0.0819], ["O", 0.7848, 0.2417, 0.7721], ["Mg", 0.9585, 0.0804, 0.2699], ["O", 0.8273, 0.7727, 0.6439], ["Al", 0.9196, 0.5454, 0.4918], ["Mg", 0.0947, 0.5224, 0.7639], ["Mg", 0.7975, 0.7599, 0.4721], ["O", 0.2433, 0.7433, 0.9119], ["O", 0.4863, 0.0336, 0.5956], ["O", 0.634, 0.1171, 0.3224], ["Mg", 0.6879, 0.9583, 0.341], ["Mg", 0.1119, 0.2084, 0.1198], ["Mg", 0.3579, 0.8284, 0.9941], ["O", 0.1693, 0.3551, 0.0527], ["Mg", 0.7801, 0.0213, 0.0472], ["O", 0.3834, 0.2615, 0.9755], ["Mg", 0.7671, 0.9135, 0.7377], ["Mg", 0.7414, 0.236, 0.3701], ["Mg", 0.2593, 0.4778, 0.1473], ["O", 0.3404, 0.9322, 0.3858], ["Al", 0.4497, 0.6594, 0.6285], ["Mg", 0.4678, 0.1024, 0.979], ["O", 0.0941, 0.9798, 0.3101], ["O", 0.5179, 0.7694, 0.0122], ["Mg", 0.7418, 0.6414, 0.6969], ["Mg", 0.5669, 0.7494, 0.8454], ["O", 0.4556, 0.3019, 0.6476], ["O", 0.3631, 0.9849, 0.9188], ["O", 0.1413, 0.0836, 0.0024]]}, "structure_after_r2scan": {"lattice_angstrom": [[11.549, 0.054, -0.165], [0.054, 11.908, -0.063], [-0.165, -0.063, 11.583]], "sites_fractional": [["Mg", 0.266, 0.0227, 0.0754], ["Mg", 0.8756, 0.9848, 0.5032], ["Mg", 0.1764, 0.8537, 0.2466], ["Mg", 0.6814, 0.2244, 0.8985], ["O", 0.3331, 0.4299, 0.2967], ["O", 0.0535, 0.5861, 0.9364], ["O", 0.9691, 0.6877, 0.4599], ["O", 0.2473, 0.9396, 0.7051], ["Mg", 0.6157, 0.0381, 0.7134], ["O", 0.5586, 0.4689, 0.4101], ["Mg", 0.627, 0.3153, 0.6882], ["O", 0.6287, 0.8768, 0.7487], ["O", 0.3768, 0.5571, 0.5641], ["Mg", 0.9921, 0.9758, 0.9892], ["O", 0.0562, 0.0895, 0.7551], ["O", 0.2344, 0.094, 0.5333], ["Mg", 0.3259, 0.2214, 0.5879], ["Mg", 0.4268, 0.9523, 0.2416], ["Mg", 0.0267, 0.8489, 0.3924], ["O", 0.9712, 0.5058, 0.6255], ["O", 0.5527, 0.1334, 0.8287], ["O", 0.6476, 0.6047, 0.2397], ["Mg", 0.5439, 0.1423, 0.4708], ["O", 0.0374, 0.7669, 0.2294], ["Mg", 0.571, 0.85, 0.5857], ["Mg", 0.6655, 0.498, 0.8668], ["O", 0.7686, 0.5634, 0.458], ["O", 0.7178, 0.6619, 0.8615], ["Mg", 0.0945, 0.244, 0.722], ["Mg", 0.0065, 0.7581, 0.6178], ["Al", 0.3368, 0.7897, 0.4235], ["Mg", 0.6275, 0.5126, 0.5579], ["O", 0.848, 0.998, 0.8842], ["Mg", 0.8923, 0.1097, 0.7782], ["Mg", 0.8293, 0.7388, 0.9686], ["O", 0.7217, 0.4707, 0.6988], ["Mg", 0.4005, 0.5442, 0.3989], ["Mg", 0.8816, 0.8343, 0.1842], ["O", 0.2614, 0.2188, 0.7712], ["Mg", 0.0236, 0.4295, 0.9807], ["O", 0.8632, 0.1239, 0.419], ["O", 0.5739, 0.8689, 0.2295], ["Mg", 0.3514, 0.9725, 0.5742], ["Mg", 0.5283, 0.6119, 0.0963], ["Mg", 0.4838, 0.3409, 0.3308], ["O", 0.9922, 0.8089, 0.95], ["O", 0.7528, 0.3747, 0.2827], ["Mg", 0.025, 0.65, 0.1044], ["O", 0.6511, 0.8229, 0.4469], ["Mg", 0.8185, 0.1889, 0.5788], ["O", 0.2126, 0.3472, 0.5415], ["O", 0.9713, 0.2436, 0.2132], ["O", 0.5142, 0.2998, 0.1752], ["Mg", 0.8835, 0.3788, 0.717], ["O", 0.85, 0.8818, 0.3601], ["Mg", 0.2405, 0.3332, 0.903], ["Mg", 0.3573, 0.2387, 0.1436], ["Mg", 0.3287, 0.5904, 0.8968], ["Mg", 0.2693, 0.7903, 0.7554], ["Mg", 0.44, 0.2591, 0.8138], ["O", 0.0146, 0.9066, 0.5515], ["Mg", 0.0001, 0.4131, 0.2318], ["O", 0.1114, 0.7016, 0.7373], ["O", 0.0307, 0.3713, 0.8215], ["O", 0.1925, 0.7567, 0.3972], ["Mg", 0.579, 0.734, 0.3244], ["O", 0.4119, 0.0852, 0.1415], ["O", 0.2997, 0.8793, 0.149], ["O", 0.9082, 0.9977, 0.1361], ["Mg", 0.7705, 0.5403, 0.1173], ["Mg", 0.5839, 0.1458, 0.1595], ["O", 0.5823, 0.356, 0.8622], ["O", 0.4225, 0.6949, 0.3483], ["Mg", 0.0877, 0.6354, 0.3364], ["O", 0.7505, 0.8505, 0.0591], ["Al", 0.0929, 0.7195, 0.8886], ["O", 0.5966, 0.0089, 0.0435], ["Mg", 0.5091, 0.385, 0.0252], ["O", 0.6698, 0.2524, 0.5264], ["O", 0.7255, 0.1908, 0.0577], ["O", 0.4173, 0.6894, 0.7836], ["O", 0.4071, 0.2297, 0.4272], ["O", 0.2249, 0.1996, 0.2504], ["O", 0.5923, 0.6622, 0.6232], ["O", 0.3862, 0.528, 0.0458], ["Mg", 0.049, 0.373, 0.5232], ["O", 0.6323, 0.505, 0.0282], ["Mg", 0.2156, 0.0581, 0.8336], ["O", 0.8629, 0.6688, 0.1138], ["Mg", 0.3232, 0.4327, 0.6502], ["Mg", 0.8228, 0.2947, 0.1405], ["Mg", 0.1197, 0.0115, 0.6204], ["O", 0.3958, 0.7962, 0.5712], ["O", 0.7937, 0.0335, 0.6452], ["Al", 0.6865, 0.4965, 0.3369], ["O", 0.0011, 0.4681, 0.3935], ["O", 0.8961, 0.4296, 0.0864], ["O", 0.2559, 0.4738, 0.8004], ["O", 0.9617, 0.2703, 0.6099], ["O", 0.1102, 0.5403, 0.1988], ["Mg", 0.2619, 0.3079, 0.3784], ["Mg", 0.2317, 0.0703, 0.3674], ["Al", 0.6065, 0.8688, 0.0828], ["O", 0.783, 0.2429, 0.7627], ["Mg", 0.9591, 0.0833, 0.2762], ["O", 0.8395, 0.7654, 0.6453], ["Al", 0.921, 0.5515, 0.4882], ["Mg", 0.0896, 0.5229, 0.7655], ["Mg", 0.8028, 0.754, 0.4682], ["O", 0.241, 0.7363, 0.9224], ["O", 0.5158, 0.0184, 0.5769], ["O", 0.628, 0.1044, 0.3224], ["Mg", 0.6871, 0.9476, 0.3384], ["Mg", 0.1063, 0.2103, 0.121], ["Mg", 0.3528, 0.8286, 0.0018], ["O", 0.1643, 0.3542, 0.0534], ["Mg", 0.7695, 0.0227, 0.0329], ["O", 0.3861, 0.2656, 0.9745], ["Mg", 0.7991, 0.8968, 0.7472], ["Mg", 0.7402, 0.2281, 0.3691], ["Mg", 0.2563, 0.4766, 0.1473], ["O", 0.348, 0.9348, 0.3884], ["Al", 0.4424, 0.6663, 0.6359], ["Mg", 0.4659, 0.0748, 0.9601], ["O", 0.097, 0.9851, 0.3169], ["O", 0.5157, 0.7666, 0.0121], ["Mg", 0.7483, 0.6443, 0.7007], ["Mg", 0.5727, 0.7562, 0.8459], ["O", 0.4517, 0.3208, 0.6594], ["O", 0.3369, 0.9769, 0.9297], ["O", 0.1257, 0.0826, 0.008]]}, "run_times": ["r²SCAN and HSE06 on the channel's crystal in our DFT code (8 atoms): 8 s on 16 vCPUs (Intel Xeon).", "melt, quench and vibrations of the glass with PET-MAD, 6 runs (131 atoms): 1,140 to 2,102 s each on 4 vCPUs (AMD EPYC, Intel Xeon).", "r²SCAN relaxation of the glass in our DFT code, 6 runs (131 atoms): 103 to 447 s each on 16 vCPUs (AMD EPYC, Intel Xeon).", "levels of the glass in our DFT code, once with HSE06 and twice with dielectric-dependent PBE0, 6 runs (131 atoms): 285 to 595 s each on 16 vCPUs (AMD EPYC).", "melt and quench of the insulator on the channel with PET-MAD, 10 runs (303 atoms): 625 to 1,779 s each on 16 vCPUs (AMD EPYC, Intel Xeon).", "r²SCAN relaxation of the stack in our DFT code, 10 runs (399 atoms): 185 to 475 s each on 16 vCPUs (Intel Xeon)."]}